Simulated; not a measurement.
{"formula": "NaErP4O12", "space_group": "P2_1/c", "property": "Bader charges", "method": {"name": "r²SCAN, with Bader's analysis of the density", "program": "our DFT code", "known_error": "In our tests on ten compounds of lanthanides with 4f in the core, our DFT code's charge on the lanthanide was 0.03 to 0.08 e higher than VASP's, and no other element's differed by more."}, "notes": ["Sites are numbered by element in the order of the structure's list, and are given only where an element's atoms differ by 0.05 e or more.", "A Bader charge is not an oxidation state: in a salt it's usually smaller, and in an alloy it also counts how the atoms share the space.", "Our own script averages the atoms' charges, and gives any maximum of the density on a bond between two like atoms of a non-metal or metalloid to those atoms.", "The remaining notes are on the crystal's structure and ground state.", "Er is calculated as trivalent, with its 4f electrons held in the core, so their moment and levels are left out. Its PAW file is pslibrary's, regenerated with an added f projector that was set by agreement with VASP.", "The gap in r²SCAN is usually too narrow, but the 4f levels that are left out, above all Pr's and Tb's, can really lie inside a wide gap, and make the real one narrower still."], "structure": {"cell": {"a": 7.144, "b": 12.98, "c": 11.925, "beta": 126.06}, "sites": [["Na", "4e", 0.0607, 0.2233, 0.0613], ["Er", "4e", 0.4636, 0.2193, 0.9767], ["P", "4e", 0.0053, 0.6037, 0.2557], ["P", "4e", 0.1111, 0.6155, 0.7367], ["P", "4e", 0.3461, 0.629, 0.1974], ["P", "4e", 0.4347, 0.0919, 0.7025], ["O", "4e", 0.0735, 0.5124, 0.7918], ["O", "4e", 0.0935, 0.6281, 0.1632], ["O", "4e", 0.1028, 0.1499, 0.8973], ["O", "4e", 0.1938, 0.6115, 0.4075], ["O", "4e", 0.2064, 0.1676, 0.2979], ["O", "4e", 0.2233, 0.689, 0.8545], ["O", "4e", 0.2892, 0.5811, 0.7039], ["O", "4e", 0.3351, 0.7124, 0.1079], ["O", "4e", 0.3483, 0.164, 0.5844], ["O", "4e", 0.354, 0.5211, 0.1359], ["O", "4e", 0.367, 0.1118, 0.7973], ["O", "4e", 0.476, 0.1326, 0.15]], "relaxed_in": "r²SCAN", "starting_structure": "a calculated one from the Materials Project"}, "values": {"mean_charges_e": {"Na": 0.91, "Er": 2.38, "P": 3.88, "O": -1.57}, "charges_of_unlike_sites_e": {"O1": -1.61, "O2": -1.61, "O3": -1.55, "O4": -1.55, "O5": -1.56, "O6": -1.55, "O7": -1.61, "O8": -1.55, "O9": -1.56, "O10": -1.6, "O11": -1.54, "O12": -1.55}, "mean_basin_volumes_Å3": {"Na": 8.9, "Er": 12.4, "P": 2.8, "O": 15.6}}, "ground_state": {"method": "r²SCAN", "program": "our DFT code", "energy_above_hull_meV_per_atom": 0, "magnetic_order_without_4f_moments": "none"}, "run_times": {"this_property": ["Our DFT code, r²SCAN single point with Bader charges (72 atoms, 48 k-points): 81 s on 16 vCPUs (AMD EPYC)."]}}